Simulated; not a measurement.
{"formula": "Ba2Ag5Al5", "space_group": "Pmmm", "property": "optical response and colour of a metal", "method": {"name": "r²SCAN", "program": "dft", "known_error": "In our tests on 21 metals, its reflectance near 633 nm missed the measured one by 4 percentage points in the median, but by 19 to 28 in copper, TiN and AuAl₂, and in an earlier test by 38 in VN."}, "notes": ["The spectrum is that of independent particles, without local fields or spin–orbit coupling. The free electrons' damping isn't calculated, but taken as 0.1 eV. The transitions between bands are smeared by 0.1 eV, and their lifetimes, which would smooth peaks and dips, are left out.", "A reflectance is a flat surface's at normal incidence, and the colour is that of its mirror reflection in daylight. They and ε are means over polarisations. The film is free-standing and has that mean ε, and the sunlight is AM1.5G. The sphere is far smaller than the wavelength, and a value for a range is a mean over photon energy.", "r²SCAN puts the filled d bands of Ag too high, so any transitions from them begin too low, in a true metal by some tenths of an eV.", "The lowest plasmon is taken as the first energy at which ε₁ rises through zero with an ε₂ under 2, or under 5 if that zero is sharp. The strongest peak of energy loss can lie far higher. Over 8 eV ε₁ often grazes zero, so the plasmon can be many eV wide, and another zero could have counted. Its energy hasn't been tested against measurement."], "caution": "The crystal's structure or ground state is in some doubt; see the notes after the results.", "values": {"unscreened_plasma_energy_of_free_electrons_eV": 4.45, "least_unscreened_plasma_energy_over_polarisations_eV": 3.42, "polarisation_of_plasmon_and_onset": "along a", "lowest_plasmon_eV": 10.66, "interband_onset_eV": null, "reflectance_percent": {"450 nm": 58, "550 nm": 60, "633 nm": 60, "650 nm": 60}, "permittivity_at_633_nm": {"ε1": -5.8, "ε2": 20}, "interband_ε2": {"0.5 eV": 57, "0.75 eV": 31, "1 eV": 22, "1.25 eV": 23, "1.5 eV": 23, "2 eV": 19, "3 eV": 11, "5 eV": 5.0}, "plasmonic_quality_−ε1/ε2_at_633_nm": 0.29, "colour_CIELAB": {"L*": 82, "a*": -1, "b*": 2, "C*": 2}, "sunlight_absorbed_by_an_opaque_piece_percent": 37, "daylight_through_a_10_nm_film_percent": 24, "width_of_hyperbolic_range_eV": 0.0, "absorption_of_a_small_sphere_in_water_um2_per_um3": {"400 to 700 nm": 18, "700 to 1350 nm": 5.8}, "mean_interband_ε2_from_800_to_2500_nm": 28}, "structure": {"cell": {"a": 4.504, "b": 5.639, "c": 10.256}, "sites": [["Ba", "1a", 0, 0, 0], ["Ba", "1g", 0, 0.5, 0.5], ["Ag", "1d", 0.5, 0, 0.5], ["Ag", "2q", 0, 0, 0.3165], ["Ag", "2r", 0, 0.5, 0.1722], ["Al", "1f", 0.5, 0.5, 0], ["Al", "4v", 0.5, 0.2514, 0.2486]], "relaxed_in": "r²SCAN", "starting_structure": "a calculated one from the Alexandria database"}, "ground_state": {"method": "r²SCAN", "program": "dft", "energy_above_hull_meV_per_atom": 61, "magnetic_order": "none"}, "notes_on_the_results": {"notes": ["The free electrons' plasma energy is 4.45 eV (4.9 along a, 4.8 along b and 3.4 along c). The plasmon is given for light polarised along a, where the crystal conducts best. That polarisation's ε₁ first rises through zero at 1.21 eV, but with an ε₂ of 21 that is too damped to count as a plasmon. The lowest zero that is sharp, or has little loss, is the plasmon at 10.66 eV.", "For light polarised along a, the ε₂ of the transitions between bands is already over 1 at 0.3 eV, the lowest energy that is looked at, so no onset is given. A clear window, in which it stays under 1 just above the plasmon, is looked for only where the plasmon lies under 5 eV.", "At 633 nm, depending on the polarisation, it reflects 61% along a, 61% along b and 58% along c, a contrast of 4 points by the unrounded values.", "The absorption of a small sphere of it in water has no strong, clear peak between 0.5 and 5 eV, but rises to 104 μm² per μm³ by 5 eV. The sphere's plasmon needs ε₁ near −3.5 and a small ε₂.", "From 1.21 eV to 1.50 eV, ε₁ is negative for one polarisation and positive for another. But to count as hyperbolic it has to be larger in size than ε₂ in both, and no such range is 0.05 eV wide. Within that stretch it comes nearest at 1.31 eV, where ε is 0.81 + 24i along a, −7.7 + 22i along b and −4.6 + 28i along c.", "The remaining notes are on the crystal's structure and ground state.", "The crystal lies 61 meV per atom above another structure of this formula, one from the Materials Project in space group Amm2."]}, "run_times": {"this_property": ["r²SCAN single point with independent-particle optics (12 atoms, 252 k-points, 126-point k-mesh for the optics, 151 bands, k·p interpolation between the k-points): 2.5 min on 4 vCPUs (Intel Xeon)."]}}